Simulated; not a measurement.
{"formula": "TlZnInCl4", "space_group": "P2_1/m", "property": "spin–orbit splittings at the band edges", "method": {"name": "r²SCAN with spin–orbit coupling", "program": "dft", "known_error": "In our tests on 11 semiconductors with no atom heavier than tellurium, r²SCAN's split-off energies were typically 5% under the measured ones (in Carrier and Wei, arXiv:cond-mat/0403409), while its gaps are usually too narrow, and its spin splittings have had only one test against measurement (Sakano et al., arXiv:1205.3005)."}, "notes": ["The bands, and so the gap, were made self-consistent with spin–orbit coupling, with no atom moved.", "The crystal has an inversion, which with time reversal keeps every level twofold, so no band's spins are split.", "Coordinates of k are in the reciprocal axes of the conventional cell.", "The remaining notes are on the crystal's structure and ground state.", "Without spin–orbit coupling, the gap in r²SCAN+rVV10 of a halide of Tl or Pb is typically about 10% too narrow.", "With spin–orbit coupling a gap in r²SCAN+rVV10 is usually too narrow, so it needn't be nearer the real one than the gap without."], "structure": {"cell": {"a": 6.594, "b": 6.883, "c": 9.062, "beta": 109.94}, "sites": [["Tl", "2e", 0.1928, 0.25, 0.0271], ["Zn", "2e", 0.8059, 0.25, 0.225], ["In", "2e", 0.3047, 0.25, 0.5795], ["Cl", "2e", 0.5672, 0.25, 0.3512], ["Cl", "2e", 0.643, 0.25, 0.9605], ["Cl", "4f", -0.0343, 0.4943, 0.7044]], "relaxed_in": "r²SCAN+rVV10", "starting_structure": "a calculated one from the Alexandria database"}, "values": {"r²SCAN_gap_without_the_coupling_eV": 3.4, "r²SCAN_gap_with_the_coupling_eV": 3.15, "valence_top_at": "zone-boundary point k = (0, 0.5, 0.5)", "conduction_bottom_at": "near k = (0.5, 0.33, 0)", "valence_spin_splitting_meV": 0, "valence_spin_splitting_coefficient_α_eV_Å": 0, "conduction_spin_splitting_meV": 0, "conduction_spin_splitting_coefficient_α_eV_Å": 0}, "ground_state": {"method": "r²SCAN+rVV10", "program": "dft", "energy_above_hull_meV_per_atom": 4, "magnetic_order": "none"}, "notes_on_the_results": {"notes": ["Without the coupling, neither edge is a threefold level that lies clear of the other bands, so no split-off energy is given."]}, "run_times": {"this_property": ["r²SCAN single point, 2 runs (14 atoms): 6 s (24 k-points) and 14 s (96 k-points) on 4 vCPUs (Intel Xeon).", "r²SCAN single point with band energies (14 atoms, 24 k-points, bands at 86 k-points): 16 s on 16 vCPUs (Intel Xeon).", "r²SCAN single point with band energies, 2 runs (14 atoms, 24 k-points): 8 s (bands at 10 k-points) and 11 s (bands at 26 k-points) on 4 vCPUs (Intel Xeon).", "r²SCAN+SOC single point with band energies (14 atoms, 24 k-points, with a search for the band edges over many further k-points): 18 s on 16 vCPUs (Intel Xeon).", "Together these used 12 vCPU-minutes."]}}